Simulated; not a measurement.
{"formula": "Zn(NO3)2·2H2O", "space_group": "P2_1/c", "property": "electric field gradients and quadrupole couplings", "method": {"name": "r²SCAN+rVV10", "program": "dft", "known_error": "In our tests on 74 crystals, 83 quadrupole couplings of various elements lay typically 10% from the measured ones, and within 25% four times in five, though small ones can be far off."}, "notes": ["The gradients are for atoms at rest. Vzz is the tensor's principal value of largest size. A coupling is the size of eQVzz/h, for the isotope's tabulated quadrupole moment Q (Stone, IAEA, INDC(NDS)-0833, 2021). A site's number counts its element's sites in the structure's order.", "Our tests had no ²H, and no ¹⁴N in a molecule. Where water or a CH₃, NH₃ or NH₄ group turns, a measured coupling is an average, and can be far smaller.", "The remaining notes are on the crystal's structure and ground state.", "The gap in r²SCAN+rVV10 is typically 20 to 30% too narrow, by our tests."], "caution": "Some of these results are doubtful; see the notes after them.", "structure": {"cell": {"a": 5.576, "b": 5.899, "c": 8.421, "beta": 89.32}, "sites": [["Zn", "2a", 0, 0, 0], ["N", "4e", 0.2541, 0.148, 0.6979], ["H", "4e", 0.2056, 0.6665, 0.892], ["H", "4e", 0.4118, 0.7197, 0.4837], ["O", "4e", 0.0486, 0.1111, 0.7577], ["O", "4e", 0.2406, 0.7552, 0.4908], ["O", "4e", 0.266, 0.2364, 0.07], ["O", "4e", 0.4365, 0.0764, 0.7584]], "relaxed_in": "r²SCAN+rVV10", "starting_structure": "a measured one from the Crystallography Open Database"}, "values": {"sites": {"Zn": {"Vzz_1e21_V_per_m2": -6.09, "asymmetry": 0.11, "isotope": "67Zn", "quadrupole_coupling_size_MHz": 18.0, "highest_NQR_line_MHz": 5.38}, "N": {"Vzz_1e21_V_per_m2": 0.94, "asymmetry": 0.53, "Vzz_axis": "at 88° to its shortest bond (to O)", "isotope": "14N", "quadrupole_coupling_size_MHz": 0.465, "highest_NQR_line_MHz": 0.411}, "H1": {"Vzz_1e21_V_per_m2": 3.79, "asymmetry": 0.1, "isotope": "2H", "quadrupole_coupling_size_MHz": 0.262, "highest_NQR_line_MHz": 0.203}, "H2": {"Vzz_1e21_V_per_m2": 3.54, "asymmetry": 0.12, "isotope": "2H", "quadrupole_coupling_size_MHz": 0.244, "highest_NQR_line_MHz": 0.19}, "O1": {"Vzz_1e21_V_per_m2": 21.8, "asymmetry": 0.56, "isotope": "17O", "quadrupole_coupling_size_MHz": 13.5, "highest_NQR_line_MHz": 3.85}, "O2": {"Vzz_1e21_V_per_m2": -13.0, "asymmetry": 0.74, "isotope": "17O", "quadrupole_coupling_size_MHz": 8.02, "highest_NQR_line_MHz": 2.21}, "O3": {"Vzz_1e21_V_per_m2": 22.3, "asymmetry": 0.51, "isotope": "17O", "quadrupole_coupling_size_MHz": 13.8, "highest_NQR_line_MHz": 3.95}, "O4": {"Vzz_1e21_V_per_m2": -21.2, "asymmetry": 0.89, "isotope": "17O", "quadrupole_coupling_size_MHz": 13.1, "highest_NQR_line_MHz": 3.53}}}, "ground_state": {"method": "r²SCAN+rVV10", "program": "dft", "energy_above_hull_meV_per_atom": 0, "magnetic_order": "none"}, "notes_on_the_results": {"notes": ["By Löwdin's projections, N's p orbital along the axis of Vzz holds 0.98 electrons, and the two across it 1.06 each on average. These counts move charge from anions to cations, so they compare only between sites with like neighbours, and to about 0.03 electron. In our tests an imbalance of under 0.2 electron followed the gradient poorly.", "Where the asymmetry is near 1, Vzz's sign and axis say little.", "The remaining notes are on the crystal's structure and ground state.", "Its volume ends 6% smaller than in the measured structure from which it began. The calculation leaves out thermal and zero-point expansion."]}, "run_times": {"this_property": ["r²SCAN+rVV10 single point with electric field gradients (30 atoms, 150 k-points): 14 s on 16 vCPUs (AMD EPYC).", "r²SCAN+rVV10 single point (30 atoms, 150 k-points): 16 s on 16 vCPUs (AMD EPYC).", "Together these used 8.0 vCPU-minutes."]}}